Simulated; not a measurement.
{"formula": "Pd3In7", "space_group": "Im-3m", "property": "core-level shift in X-ray photoemission", "of": {"line": "In 3d", "reference": "indium, in space group 139"}, "method": {"name": "r²SCAN without spin–orbit coupling, with a core electron lifted to the Fermi level on one atom in a supercell of 40 atoms, and the valence electrons relaxed (ΔSCF). Our own script subtracts the reference crystal's result", "program": "VASP 6.6.1", "known_error": "In our tests on 43 lines of metals it missed the measured shifts by 0.3 eV on average, and Pd's and Pt's in intermetallics were about 0.6 too high."}, "notes": ["The sites of In are numbered as the structure lists them, and a value without a site is the mean over its atoms.", "A positive shift is a higher binding energy than the reference's. The initial-state part is from the level's depth in the ground state, and the screening part is positive where the hole is screened less well than in the reference. Satellites, vibrations and surfaces are left out.", "The level's depth is from the crystal's own cell, and the screening part from two runs of the supercell with the same settings, with the hole and without. There the hole's atom is a species of its own, and the others may have softer PAW files.", "The reference was calculated at its measured structure."], "values": {"binding_energy_from_the_fermi_level_eV": 443.84, "binding_energy_shift_eV": -0.06, "initial_state_part_eV": -0.09, "screening_part_eV": 0.04, "binding_energy_from_the_fermi_level_by_site_eV": {"In1": 444.01, "In2": 443.71}, "binding_energy_shift_by_site_eV": {"In1": 0.11, "In2": -0.19}, "initial_state_part_by_site_eV": {"In1": 0.03, "In2": -0.19}, "screening_part_by_site_eV": {"In1": 0.08, "In2": 0.0}, "counted_from": "the Fermi level", "reference_counted_from": "the Fermi level"}, "structure": {"cell": {"a": 9.503}, "sites": [["Pd", "12e", 0.3483, 0, 0], ["In", "12d", 0.25, 0, 0.5], ["In", "16f", 0.1618, 0.1618, 0.1618]], "relaxed_in": "r²SCAN", "starting_structure": "a calculated one from the Materials Project"}, "ground_state": {"method": "r²SCAN", "program": "our DFT code", "energy_above_hull_meV_per_atom": 0, "magnetic_order": "none"}, "run_times": {"this_property": ["VASP, r²SCAN ground state with its core levels, 2 runs: 42 s (1 atom, 20×20×20 k-mesh) and 6.8 min (20 atoms, 6×6×6 k-mesh) on 16 vCPUs.", "VASP, r²SCAN ΔSCF core-level binding energy from a ground state and a core-hole run, 3 runs: from 3.3 min (40 atoms, 32 k-points) to 4.8 min (27 atoms, 75 k-points) on 16 vCPUs, summing to 13 min.", "Together these used 5.4 vCPU-hours.", "Its runs, timed or not, include those on its reference."]}}